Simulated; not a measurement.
{"formula": "NdTmH2Br4", "space_group": "P-6m2", "property": "relaxed structure and formation energy", "method": {"name": "r²SCAN+rVV10", "program": "our DFT code", "known_error": "On layered crystals in our tests, it missed measured formation enthalpies by 0.08 eV per atom and volumes by 1.9% on average. Its competing phases and elements may have used any of our builds. Put on one zero, their energies agreed within 0.13 meV per atom in nine of ten, but about one magnetic run in fifty ended in another state."}, "notes": ["A learned potential took the relaxation's first steps, and DFT finished it. No distortion of lower symmetry was looked for, except any that an order of spins or orbitals brings, so the crystal may be unstable against one.", "The hull is built from a list of measured and predicted phases of these elements, in the same method. Most of those were relaxed by a learned potential and then loosely by DFT, which in a few left the potential's cell as it was.", "The formation energy leaves out zero-point energy, which matters with so much hydrogen.", "A label such as H1 counts that element's sites, in the structure's order.", "Our list of phases has no other structure of this formula, so none was compared.", "Nd and Tm are calculated as trivalent, with their 4f electrons held in the core, so those moments and levels are left out. Their PAW files are pslibrary's, regenerated with an added f projector that was set by agreement with VASP.", "Holding 4f in the core leaves false steps in formation energy from one lanthanide to the next. The energy above the hull mostly cancels these steps. A frozen 4f shell overstates the lanthanides' contraction. In our r²SCAN tests against measured cells, insulators' volumes were typically 2% too large with Pr or Nd and 1 to 2% too small with Dy to Tm, against 0.5% too large with Y, La or Lu. Tm's empty 4f level may really lie below the conduction band, and narrow the gap.", "The gap in r²SCAN+rVV10 is usually too narrow, unless a real 4f level lies inside it."], "structure": {"cell": {"a": 3.86, "c": 13.991}, "sites": [["Nd", "1a", 0, 0, 0], ["Tm", "1b", 0, 0, 0.5], ["H", "1c", "1/3", "2/3", 0], ["H", "1f", "2/3", "1/3", 0.5], ["Br", "2h", "1/3", "2/3", 0.3676], ["Br", "2i", "2/3", "1/3", 0.1422]], "relaxed_in": "r²SCAN+rVV10", "before_relaxation": {"source": "a calculated one from the Open Quantum Materials Database", "space_group": "P-6m2", "cell": {"a": 3.888, "c": 14.84}, "sites": [["Nd", "1a", 0, 0, 0], ["Tm", "1b", 0, 0, 0.5], ["H", "1c", "1/3", "2/3", 0], ["H", "1f", "2/3", "1/3", 0.5], ["Br", "2h", "1/3", "2/3", 0.3746], ["Br", "2i", "2/3", "1/3", 0.1339]]}}, "values": {"formation_energy_eV_per_atom": -1.74, "energy_above_hull_meV_per_atom": 16, "band_gap_eV": 3.8, "gap_is_direct": false, "least_direct_gap_eV": 3.86, "density_g_per_cm3": 5.84, "volume_Å3_per_atom": 22.56, "magnetic_order_without_4f_moments": "none", "dimensions_of_bonding": 2, "is_polar": false, "nearest_neighbours_Å": {"Nd–H": 2.23, "Tm–H": 2.23, "Tm–Br": 2.9, "Nd–Br": 2.99}, "neighbours": {"Nd": "3 H at 2.23 Å and 6 Br at 2.99 Å [NdH₃Br₆ tricapped trigonal prism]", "Tm": "3 H at 2.23 Å and 6 Br at 2.90 Å", "H1": "3 Nd at 2.23 Å", "H2": "3 Tm at 2.23 Å", "Br1": "3 Tm at 2.90 Å", "Br2": "3 Nd at 2.99 Å"}, "shortest_distances_of_other_pairs_Å": {"Nd–Nd": 3.86, "Tm–Tm": 3.86}, "lowest_mixture_of_other_formulas": [{"formula": "NdHBr2", "space_group": "P6_3/mmc", "share_of_atoms": 0.5, "formation_energy_eV_per_atom": -1.769, "structure_is_by_analogy": true}, {"formula": "TmHBr2", "space_group": "P6_3/mmc", "share_of_atoms": 0.5, "formation_energy_eV_per_atom": -1.745, "structure_is_by_analogy": true}], "energy_above_that_mixture_meV_per_atom": 16}, "notes_on_the_results": {"notes": ["Through its 3 H and 6 Br, Nd shares faces with 6 Nd. Through its 3 H and 6 Br, Tm shares faces with 6 Tm.", "The strongest bonds, judged by their lengths, form layers, and the shortest contact between those is Br–Br at 3.86 Å.", "The formation energy is relative to double hcp Nd, hcp Tm (taken without spin, though weak 5d moments would lower that metal by about 25 meV per atom in r²SCAN with 4f frozen), H₂ molecules and solid Br₂.", "No moments survive from a start with parallel spins.", "The band gap is indirect, from Γ to a point near k = (0.09, 0.09, 0). At their nearest, the two edges' k-points lie 0.30 Å⁻¹ apart. The least direct gap lies at a point near k = (0.09, 0, 0). Here k is in the reciprocal axes of the conventional cell."]}, "run_times": {"relaxation_and_ground_state": ["The learned potential PET-OMat, first guess at the structure, which DFT may not use (8 atoms): 8 s on 4 vCPUs (AMD EPYC).", "Our DFT code, r²SCAN+rVV10 single point (8 atoms, 72 k-points, spin-polarised): 22 s on 4 vCPUs (Intel Xeon).", "Our DFT code, r²SCAN+rVV10 relaxation, 2 runs (8 atoms, 72 k-points): 8 s (2 steps) and 16 s (7 steps) on 4 vCPUs (Intel Xeon).", "Our DFT code, r²SCAN+rVV10 relaxation (8 atoms, 300 k-points, 2 steps): 4 s on 16 vCPUs (AMD EPYC).", "Our DFT code, r²SCAN+rVV10 single point with band energies, 2 runs (8 atoms, 72 k-points): 10 s (bands at 21 k-points) and 15 s (bands at 57 k-points) on 4 vCPUs (Intel Xeon).", "Together these used 6.3 vCPU-minutes."]}}